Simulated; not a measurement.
{"what": "the O 1s and Pt 4f XPS lines at a defect", "defect": "interstitial O", "place": "2.9 Å inside the electrode from interface 1", "stack": "amorphous HfO₂ between Pt(111) electrodes", "series": ["XPS lines: Interstitial O inside the electrode, for amorphous HfO₂ between electrodes, by the electrode"], "model": "The clean cell has 213 atoms and an area of 101 Å², with sides of 10.0 and 10.0 Å. It repeats the electrode and the oxide with no vacuum, so it's a shorted capacitor with two interfaces, whose outer planes of metal are 19.1 Å apart. The electrode is 5 atomic planes of fcc Pt(111). It has r²SCAN's lattice. The oxide has its exact formula, with no further oxygen for the electrode. So thin a glass lies partly in layers along the electrodes. The learned potential PET-MAD melted the oxide and cooled it over 19 ps to its bulk's density, with springs that kept the electrode whole and the layers from mixing. r²SCAN took the lowest of 3 such stacks, tried 28 local disturbances on it (none of the last round lowered it by over 0.06 eV), and relaxed its atoms and period. It is one model, and a real interface has many structures. A barrier comes from a straight line through the oxide's inner potentials, extended towards the metal, though in a glass they can bend. ", "method": "XPS binding energies by ΔSCF in VASP 6.6.1, with plane waves to 420 eV and PAW potentials, in the meta-GGA r²SCAN, the meta-GGA LAK and the GGA PBEsol, each self-consistent. A binding energy is the total energy with one core electron taken from one atom, less the ground state's, with the atoms held. The valence electrons relax about the hole. The hole is spherical and has no spin, and the other core electrons are frozen, so there are no multiplets, spin–orbit splittings, satellites or widths. The structures were relaxed beforehand in our DFT code's r²SCAN. The runs have the one k-point (¼, ¼, 0), 0.2 eV of Gaussian smearing and no spin. The electron goes to the Fermi level, so the cell stays neutral. The hole's periodic images are removed by this study's own model of a Gaussian charge between grounded plates, with the oxide's calculated optical permittivity. The metal's electrons screen the hole, partly on its own atom, whose gain is counted in the bands within about 1 eV of the Fermi level. Holes are made only in the metal and within about 5.5 Å of it, since in so small a cell a further one and its images can pull the oxide's conduction band down to the Fermi level. The defect has the lowest form that a search found near its site, from starts that were built by rule or proposed by learned potentials. It's named as it was built, and its bonds show what it became. Only a few of the added and near atoms have a hole. Most near ones were picked for a bond to an added atom or for the largest change of their potential in our DFT code, so they aren't typical. The Fermi level sets its charge. Its own images are removed by that model too, with the static permittivity and a charge that is fitted to the far atoms' levels. The PAW files are Hf_sv_GW, O and Pt_sv_GW. Where mixing didn't settle, a run went on by direct minimisation, and any error from FEXCP is that first try's.", "known_errors": "Against measurements, this study's HSE06 values (r²SCAN's at metals) were off on average by 0.32 eV (28.4%) in 55 shifts of atoms at interfaces or defects (with the right sign in 50 of the 51 of 0.3 eV or more), 0.33 eV (12.1%) in 16 shifts between layers (with the right sign in 16 of the 16 of 0.3 eV or more) and 0.42 eV (42% of a typical shift of 1 eV) in 38 lines counted from another element's or from a metal's Fermi level. Our marks are 25% with nine right signs in ten for each of the first two groups, and 0.5 eV for the third. By those, the first misses. Without GeO₂'s values, whose miss led us to change Ge's PAW file, the first group was 0.29 eV (26.6%) off, and the first misses. 49 more measured values have no calculated one. A measured peak's assignment to a bonding is itself often inferred, and some were measured on another shell, as Ga's and Ge's 3d. Of the shifts in the first two groups, O's 12 were 0.50 eV (32.1%) off. As a test of the frozen core, HSE06's shifts between gas molecules were set against all-electron ΔSCF in PySCF: O 1s was, on average over 15 shifts, 0.02 eV (1%) off; Pt 4f was, in one shift, 0.19 eV (4%) too large. The oxide's binding energies include this model's interface dipole, and are probably too high: against 18 measurements, such stacks' barriers for electrons in our DFT code's HSE06 were 0.8 eV off on average (25%) with oxidised interfaces and 1.3 eV (42%) with stoichiometric ones, mostly too low. In r²SCAN, in two stacks on Ru, a 4 × 4 mesh of k-points lowered the metal's line by 0.12 to 0.13 eV, which can be most of a metal atom's shift, and six of the oxide's by up to 0.06 eV (6% of a shift of 1 eV). In four stacks, twice the area moved eight of the oxide's lines by −0.07 to +0.12 eV. It raised most those whose hole draws part of an electron into the oxide, as happens where the barrier is low. ", "notes": ["With the defect, 6 bonds beyond the defect's own atoms have formed or broken, so the changes include a rearrangement of the stack."], "conventions": "A shift is positive where the binding energy is higher, and counts from a layer's mean line in the clean stack: O 1s from that of the amorphous HfO₂ and Pt 4f from that of the electrode. A mean line is that of the layer's regular inner atoms, with their mean initial state and the mean screening of up to three of them. In the oxide they are those 3 to 5.5 Å from the metal, which screens them more than it would a thick film, and so unevenly that this zero is uncertain by a few tenths of an eV. A shift's initial-state part is that of the core's Kohn–Sham level in the ground state, and its final-state part is the rest, which comes from how the hole is screened. Each binding energy is calculated as a difference from the same line in a gas, and put on an absolute scale by the measured O 1s at 539.9 eV in H₂O (as given in Huang, J. Chem. Theory Comput., 20, 7990, 2024). A shift uses no measured value. Bader charges are our DFT code's, in r²SCAN, without the hole. Atoms keep their numbers in the clean stack. A depth counts from the plane that divides two layers, which an interface's own atoms can lie on either side of. Added atoms follow the last. A change is an atom's binding energy with the defect, less its own in the clean stack. Places in Å count from the defect's centre, with z across the layers.", "mean_lines_of_the_clean_stack": [{"line": "Pt 4f", "layer": "electrode", "inner_atoms": 15, "of_which_a_hole_counts_in_the_mean": 1, "shift_eV": "the zero", "standard_deviation_of_their_initial_state_shifts_in_PBEsol_eV": 0.03}, {"line": "O 1s", "layer": "amorphous HfO₂", "inner_atoms": 30, "of_which_a_hole_counts_in_the_mean": 3, "shift_eV": "the zero", "O 1s binding energy from the Fermi level, eV": {"r²SCAN": 529.63, "LAK": 529.6, "PBEsol": 529.84}, "standard_deviation_of_their_initial_state_shifts_in_PBEsol_eV": 0.24, "part of the line that is screening by the other layers, in the continuum model, eV": -0.29}], "the_same_atoms_in_the_clean_stack": [{"atom": "Pt54", "place": "2.4 Å into the electrode from the electrode's outer plane at interface 1", "bonds_angstrom": {"Pt57": 2.738, "Pt39": 2.75, "Pt58": 2.751, "Pt36": 2.769, "Pt51": 2.772, "Pt40": 2.773, "Pt53": 2.783, "Pt50": 2.802, "Pt68": 2.807, "Pt55": 2.812, "Pt67": 2.824, "Pt71": 2.917}, "bader_charge": 0.01, "Pt 4f shift, eV": {"r²SCAN": -0.1, "LAK": -0.1, "PBEsol": -0.1}, "parts_of_PBEsol's_shift_eV": {"initial_state": -0.14, "final_state": 0.04}}, {"atom": "Pt55", "place": "2.3 Å into the electrode from the electrode's outer plane at interface 1", "bonds_angstrom": {"Pt41": 2.738, "Pt58": 2.743, "Pt59": 2.756, "Pt52": 2.767, "Pt51": 2.778, "Pt37": 2.781, "Pt68": 2.787, "Pt56": 2.797, "Pt54": 2.812, "Pt40": 2.859, "Pt69": 2.859, "Pt72": 2.906}, "bader_charge": 0.0, "Pt 4f shift, eV": {"r²SCAN": -0.02, "LAK": -0.02, "PBEsol": -0.04}, "parts_of_PBEsol's_shift_eV": {"initial_state": -0.08, "final_state": 0.04}}], "with_the_defect": [{"place": "2.9 Å into the electrode from the electrode's outer plane at interface 1", "new_bonds_angstrom": {"Pt40–O214": 2.07, "Pt54–O214": 2.0, "Pt55–O214": 2.02, "Pt58–O214": 2.0}, "broken_bonds_angstrom": {"Pt40–Pt54": 3.26, "Pt40–Pt55": 3.32, "Pt40–Pt58": 3.32, "Pt54–Pt55": 3.35, "Pt54–Pt58": 3.3, "Pt55–Pt58": 3.25}, "atoms_with_a_hole": [{"atom": "O214", "which": "added", "place": "2.9 Å into the electrode from the electrode's outer plane at interface 1", "bonds_angstrom": {"Pt54": 1.998, "Pt58": 1.999, "Pt55": 2.017, "Pt40": 2.068}, "bader_charge": -0.81, "O 1s shift, eV": {"r²SCAN": 1.33, "LAK": 1.1, "PBEsol": 1.5}, "parts_of_PBEsol's_shift_eV": {"initial_state": 3.29, "final_state": -1.79}, "O 1s binding energy from the Fermi level, eV": {"r²SCAN": 530.96, "LAK": 530.7, "PBEsol": 531.34}}, {"atom": "Pt54", "which": "bonded to the added O", "place": "2.3 Å into the electrode from the electrode's outer plane at interface 1", "bonds_angstrom": {"O214": 1.998, "Pt53": 2.612, "Pt50": 2.643, "Pt67": 2.718, "Pt57": 2.725, "Pt51": 2.754, "Pt39": 2.766, "Pt36": 2.785, "Pt68": 2.828, "Pt71": 2.992}, "bader_charge": 0.26, "Pt 4f shift, eV": {"r²SCAN": 0.47, "LAK": 0.54, "PBEsol": 0.4}, "parts_of_PBEsol's_shift_eV": {"initial_state": 0.29, "final_state": 0.11}, "change_eV": {"r²SCAN": 0.57, "LAK": 0.64, "PBEsol": 0.5}, "parts_of_PBEsol's_change_eV": {"initial_state": 0.43, "final_state": 0.07}}, {"atom": "Pt55", "which": "bonded to the added O", "place": "2.3 Å into the electrode from the electrode's outer plane at interface 1", "bonds_angstrom": {"O214": 2.017, "Pt56": 2.624, "Pt52": 2.643, "Pt41": 2.681, "Pt59": 2.699, "Pt69": 2.778, "Pt68": 2.782, "Pt51": 2.785, "Pt37": 2.816, "Pt72": 3.039}, "bader_charge": 0.23, "Pt 4f shift, eV": {"r²SCAN": 0.48, "LAK": 0.55, "PBEsol": 0.41}, "parts_of_PBEsol's_shift_eV": {"initial_state": 0.25, "final_state": 0.16}, "change_eV": {"r²SCAN": 0.51, "LAK": 0.57, "PBEsol": 0.45}, "parts_of_PBEsol's_change_eV": {"initial_state": 0.33, "final_state": 0.12}}], "near_atoms_angstrom": {"O214": [0.0, 0.0, 0.0], "Pt54": [-1.36, -1.34, 0.6], "Pt58": [1.83, -0.47, 0.65], "Pt55": [-0.41, 1.88, 0.61], "Pt40": [-0.02, -0.04, -2.07], "Pt68": [-1.39, 0.45, 2.79], "Pt51": [-3.0, 0.87, 0.46], "Pt41": [0.74, 2.62, -1.69], "Pt57": [0.76, -3.05, 0.64], "Pt44": [2.65, 0.67, -1.69], "Pt43": [1.85, -2.02, -1.72], "Pt59": [2.26, 2.19, 0.8], "Pt37": [-1.92, 1.95, -1.77], "Pt36": [-2.72, -0.74, -1.75], "Pt39": [-0.81, -2.74, -1.72], "Pt71": [0.47, -1.47, 2.97], "Pt72": [1.22, 1.21, 3.09]}, "PBEsol's initial-state changes of the near atoms' lines, with no hole, eV": {"Pt54 4f": 0.43, "Pt58 4f": 0.33, "Pt55 4f": 0.33, "Pt40 4f": 0.26, "Pt68 4f": 0.02, "Pt51 4f": -0.02, "Pt41 4f": -0.04, "Pt57 4f": -0.08, "Pt44 4f": -0.07, "Pt43 4f": -0.04, "Pt59 4f": -0.04, "Pt37 4f": -0.03, "Pt36 4f": -0.07, "Pt39 4f": -0.06, "Pt71 4f": -0.01, "Pt72 4f": -0.04}}], "agreement_of_the_functionals_on_the_changes": {"margin": 0.1, "all methods": {"on_each_atom's_sign": {"agree": 2, "disagree": 0}, "on_each_pair's_order": {"agree": 0, "disagree": 0, "too_close_to_tell": 1}}, "LAK against r²SCAN": {"on_each_atom's_sign": {"agree": 2, "disagree": 0}, "on_each_pair's_order": {"agree": 0, "disagree": 0, "too_close_to_tell": 1}, "mean_difference": 0.065, "mean_absolute_difference_as_percent_of_the_mean_size": 12.0, "mean_absolute_difference_in_changes_between_atoms_as_percent_of_their_mean_size": null}, "PBEsol against r²SCAN": {"on_each_atom's_sign": {"agree": 2, "disagree": 0}, "on_each_pair's_order": {"agree": 0, "disagree": 0, "too_close_to_tell": 1}, "mean_difference": -0.065, "mean_absolute_difference_as_percent_of_the_mean_size": 12.0, "mean_absolute_difference_in_changes_between_atoms_as_percent_of_their_mean_size": null}}, "median minutes for one hole on 32 CPUs, with each functional starting from the last one's orbitals": {"PBEsol": 13.8, "r²SCAN": 12.0, "LAK": 17.6}, "run_times": ["single points of the ground state in VASP, in PBEsol, then r²SCAN, then LAK, 2 runs (213 to 214 atoms): 2,543 to 6,409 s each on 32 vCPUs (AMD EPYC).", "single points with a core hole in VASP, in PBEsol, then r²SCAN, then LAK, 9 runs (213 to 214 atoms): 2,205 to 6,240 s each on 32 vCPUs (AMD EPYC, Intel Xeon)."]}